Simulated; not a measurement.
{"formula": "Y8CuAl2", "space_group": "C2/m", "property": "Bader charges", "method": {"name": "r²SCAN, with Bader's analysis of the density", "program": "our DFT code", "known_error": "In our tests on over 100 crystals, our DFT code's and VASP's mean charges of an element differed by 0.01 e in the median, and by about 0.3 e at most, in perchlorates, where our DFT code's match a calculation with all the electrons."}, "notes": ["Sites are numbered by element in the order of the structure's list, and are given only where an element's atoms differ by 0.05 e or more.", "A Bader charge is not an oxidation state: in a salt it's usually smaller, and in an alloy it also counts how the atoms share the space.", "Our own script averages the atoms' charges, and gives any maximum of the density on a bond between two like atoms of a non-metal or metalloid to those atoms.", "Electrons between the atoms, as in an electride, count as an atom's unless the density has a maximum there."], "caution": "The crystal's structure or ground state is in some doubt; see the notes after the results.", "values": {"mean_charges_e": {"Y": 0.95, "Cu": -2.58, "Al": -2.53}, "charges_of_unlike_sites_e": {"Y1": 0.93, "Y2": 1.01, "Y3": 1.09, "Y4": 0.78}, "mean_basin_volumes_Å3": {"Y": 23.1, "Cu": 36.3, "Al": 40.7}}, "structure": {"cell": {"a": 18.598, "b": 5.039, "c": 6.688, "beta": 104.88}, "sites": [["Y", "4i", 0.0921, 0, 0.4564], ["Y", "4i", 0.1526, 0, 0.9729], ["Y", "4i", 0.2905, 0, 0.6943], ["Y", "4i", 0.4786, 0, 0.2172], ["Cu", "2a", 0, 0, 0], ["Al", "4i", 0.315, 0, 0.2557]], "relaxed_in": "r²SCAN", "starting_structure": "a calculated one from the Alexandria database"}, "ground_state": {"method": "r²SCAN", "program": "our DFT code", "energy_above_hull_meV_per_atom": 54, "magnetic_order": "ferromagnetic", "kind_of_order_is_decided_in_this_method": false}, "notes_on_the_results": {"notes": ["The remaining notes are on the crystal's structure and ground state.", "The magnetic order is undecided, since the lowest states are too close to rank with confidence. DFT often gives a metal weak moments that the real one lacks, so this one's may not be real."]}, "run_times": {"this_property": ["Our DFT code, r²SCAN single point with Bader charges (11 atoms, 320 k-points, spin-polarised): 67 s on 16 vCPUs (AMD EPYC)."]}}